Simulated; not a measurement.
{"conductor": "RuAl (CsCl type)", "boundary": "Σ9 (221)[1-10] symmetric tilt boundary", "disorientation_deg": 38.9, "guest": "B as an interstitial", "series": ["The resistance that guests add to the Σ9 (221)[1-10] symmetric tilt boundary of RuAl (CsCl type)", "The resistance that B adds to conductors' grain boundaries"], "method": "Landauer transmission at zero bias between two semi-infinite perfect crystals, from plane-wave PAW DFT in our DFT code, in r²SCAN, PBEsol and LAK (the meta-GGA of Lebeda, Aschebrock and Kümmel), all on one structure. The junction's potential comes from a slab of 98 atoms, with about 15 Å or more of each crystal, k-points that span 38 Å or more, a Gaussian smearing of 0.1 eV and no search for lower electronic states. Each crystal's potential comes from a bulk run of its own. The plane waves fade out smoothly around 450 eV in r²SCAN, 360 eV in PBEsol and 570 eV in LAK. The conductance per area, G, is averaged over the electrons' energies at 300 K, with the atoms at rest, and is summed over 938 inequivalent k-points in r²SCAN, which the program refined. With G₁ and G₂ the perfect crystals' ballistic conductances, the specific resistance is 1/G − (1/G₁ + 1/G₂)/2, a formula that takes the arriving electrons' directions to be randomised. 1 fΩ m² is 10⁻¹⁵ Ω m². Those sizes and methods are of the cell with 3.75 guests per nm². The clean boundary has the same cutoffs, in its own repeat.", "structure_found_by": "The clean boundary is flat, ordered and at 0 K. 1,009 trials on interatomic potentials, ranked by the learned potential PET-MAD, proposed its forms, at the crystal's own composition. r²SCAN relaxed the best in a periodic bicrystal, whose boundaries are about 12 Å apart, and this is the lowest that ended soundly, or the simplest that ties with it. It was then set between two perfect crystals at r²SCAN's lattice, which were held at the offset of that bicrystal's grains, and r²SCAN relaxed the 19 Å between them again, in a slab with about 7 Å or more of each. At 1.25 guests per nm², a learned potential proposed the guest's sites, r²SCAN relaxed 4 of them, and the lowest sound one was taken. Each denser cell starts from that site in a smaller repeat, with no new search, so it needn't be the lowest form at its coverage, and whether it would form wasn't calculated. Every cell was relaxed as a bicrystal with guests at one of its two boundaries, whose grains could part and slide, and then between perfect crystals as the clean one was. The guests are an ordered array, and not a random one. The dilute guest had no moment over 0.1 μB, so no cell has spin.", "tests": "On 15 ordered grain boundaries in 11 conductors, 25 Å of each crystal in the slab changed the resistance by at most 0.5%. Relaxing a region about 10 Å thicker around each of those boundaries changed its resistance by at most 2%. As a second code, SIESTA with TBtrans repeated 200 of our smaller ordered boundaries in PBEsol, on the same structures and by the same formula. Of those, 95 had a guest, and 183 were drawn at random. It gave no result on 2 more. Our DFT code's whole resistance differed from SIESTA's by a median 1.3%, and by at most 20%. In seven null tests, in which the guest was the host's own atom in a shaken supercell, the resistance came within 1.5% of the clean boundary's, and our margin for a real change is twice that. Without the refined run, what the guests add in the main method moved by a median 0.2% of the clean boundary's resistance, and by at most 3%, in 51 cells of 19 cases. A null test at copper's coherent twin was then 3.6% off, so without that run the margin is 7% at a boundary that reflects under a tenth.", "lab_check": "We found no usable measurement of what a known amount of an impurity adds to a boundary's resistance. On elemental metals' clean boundaries this method missed its lab check, as in earlier studies, since real polycrystals resisted up to several times as much.", "the_dilute_site": {"about": "In r²SCAN, PBEsol and RPBE, on r²SCAN's structures, scaled to each method's lattice, at a fixed length and at 0 K. A negative energy favours the boundary over the guest's lowest such site in the bulk. In 20 tests, twice the area moved such an energy by about 0.04 eV on average (3 to 6% of the mean size), and by 0.2 eV at most. The lab check above isn't of these energies.", "sort": "an added atom", "distance_from_the_boundary's_plane_A": 1.36, "segregation_energy_eV": {"r²SCAN": -1.78, "PBEsol": -1.75, "RPBE": -1.57}}, "by_coverage": [{"guests_per_nm2": 1.25, "guests'_spacing_along_their_rows_and_between_those_A": [8.9, 8.9], "doubts": ["Some of these results are doubtful; see the notes after them."], "results": {"r²SCAN": {"specific_resistance_fOhm_m2": 0.998, "conductance_per_fOhm_m2": 0.5802, "perfect_crystal's_ballistic_conductance_per_fOhm_m2": 1.38, "percent_of_channels_reflected": 57.9, "program's_estimate_of_the_k_sum's_error_in_the_conductance_percent": 0.9}, "PBEsol": {"specific_resistance_fOhm_m2": 0.945, "conductance_per_fOhm_m2": 0.5985, "perfect_crystal's_ballistic_conductance_per_fOhm_m2": 1.38, "percent_of_channels_reflected": 56.6, "program's_estimate_of_the_k_sum's_error_in_the_conductance_percent": 0.9}, "LAK": {"specific_resistance_fOhm_m2": 1.07, "conductance_per_fOhm_m2": 0.5571, "perfect_crystal's_ballistic_conductance_per_fOhm_m2": 1.38, "percent_of_channels_reflected": 59.5, "program's_estimate_of_the_k_sum's_error_in_the_conductance_percent": 0.8}}, "clean_boundary's_specific_resistance_fOhm_m2": {"r²SCAN": 0.85, "PBEsol": 0.819, "LAK": 0.901}, "added_resistance_fOhm_m2": {"r²SCAN": 0.148, "PBEsol": 0.126, "LAK": 0.168}, "added_as_percent_of_the_clean": {"r²SCAN": 17, "PBEsol": 15, "LAK": 19}, "agreement": "All 3 methods with a value have it raise the resistance, by 15% to 19%.", "in_r²SCAN": {"guest's_neighbours_within_1.25_times_its_shortest_bonds_A": {"Ru": [2.06, 2.09, 2.16, 2.2], "Al": [2.23, 2.27]}, "widening_over_the_clean_boundary_A": 0.11, "grains'_slide_from_the_start_A": 0.04, "largest_change_in_a_distance_under_3.5_A_from_the_start_A": 0.04, "guest's_Bader_charge_e": -0.59}, "notes_on_the_results": {"doubts": ["In r²SCAN and PBEsol and LAK this cell or the clean one lacks the second, refined self-consistent run, so their difference is less sure."]}}, {"guests_per_nm2": 3.75, "guests'_spacing_along_their_rows_and_between_those_A": [4.2, 6.3], "doubts": ["Some of these results are doubtful; see the notes after them."], "results": {"r²SCAN": {"specific_resistance_fOhm_m2": 1.16, "conductance_per_fOhm_m2": 0.5301, "perfect_crystal's_ballistic_conductance_per_fOhm_m2": 1.38, "percent_of_channels_reflected": 61.6, "program's_estimate_of_the_k_sum's_error_in_the_conductance_percent": 0.8}, "PBEsol": {"specific_resistance_fOhm_m2": 1.11, "conductance_per_fOhm_m2": 0.5462, "perfect_crystal's_ballistic_conductance_per_fOhm_m2": 1.38, "percent_of_channels_reflected": 60.4, "program's_estimate_of_the_k_sum's_error_in_the_conductance_percent": 0.7}, "LAK": {"specific_resistance_fOhm_m2": 1.22, "conductance_per_fOhm_m2": 0.5127, "perfect_crystal's_ballistic_conductance_per_fOhm_m2": 1.38, "percent_of_channels_reflected": 62.8, "program's_estimate_of_the_k_sum's_error_in_the_conductance_percent": 0.7}}, "clean_boundary's_specific_resistance_fOhm_m2": {"r²SCAN": 0.85, "PBEsol": 0.819, "LAK": 0.901}, "added_resistance_fOhm_m2": {"r²SCAN": 0.311, "PBEsol": 0.287, "LAK": 0.324}, "added_as_percent_of_the_clean": {"r²SCAN": 37, "PBEsol": 35, "LAK": 36}, "agreement": "All 3 methods with a value have it raise the resistance, by 35% to 37%.", "in_r²SCAN": {"guest's_neighbours_within_1.25_times_its_shortest_bonds_A": {"Ru": [2.07, 2.12, 2.12, 2.15], "Al": [2.21, 2.38]}, "widening_over_the_clean_boundary_A": 0.3, "grains'_slide_from_the_start_A": 0.33, "largest_change_in_a_distance_under_3.5_A_from_the_start_A": 0.33, "guest's_Bader_charge_e": -0.54}, "notes_on_the_results": {"doubts": ["In r²SCAN and PBEsol and LAK this cell or the clean one lacks the second, refined self-consistent run, so their difference is less sure."]}}], "the_boundary": {"about": "In r²SCAN, for the clean boundary in the periodic bicrystal. A bond joins unlike atoms within 3.23 Å. An atom is disturbed if its neighbours lie, as a root mean square, over a tenth of the shortest bond from their places in either grain.", "lattice_constants_A": [2.983, 2.983, 2.983], "energy_J_m2": 1.582, "excess_volume_A3_per_A2": 0.28, "repeat's_area_A2": 26.7, "the_boundary's_plane_is": "a mirror", "disturbed_atoms_per_nm2": 41.2, "net_bonds_missing_per_nm2": 7.5, "shortest_distances_A": {"bicrystal": {"Al–Al": 2.75, "Al–Ru": 2.34, "Ru–Ru": 2.53}, "bulk": {"Al–Al": 2.98, "Al–Ru": 2.58, "Ru–Ru": 2.98}}}, "structure_at_3.75_guests_per_nm2": {"guest's_place_among_the_atoms_between_counted_from_0": 16, "repeat_in_the_plane_A": [[4.2186, 0.0, 0.0], [2.1093, 6.328, 0.0]], "lower_crystal": {"fills_the_heights_below_A": 2.864, "vectors_A": [[4.2186, 0.0, 0.0], [-2.1093, 6.328, 0.0], [0.0, -2.8124, 0.9943]], "atoms_A": [["Ru", 2.119, -0.005, 6.096], ["Al", 2.119, -0.708, 8.582]]}, "atoms_between_A": [["Ru", 4.226, 2.106, 3.115], ["Al", 2.117, 0.7, 3.617], ["Ru", 2.115, 5.625, 4.103], ["Al", 4.225, 4.22, 4.607], ["Ru", 2.115, 2.814, 5.099], ["Al", 4.226, 1.403, 5.614], ["Ru", 2.118, -0.001, 6.098], ["Al", 2.117, 4.919, 6.592], ["Ru", 4.225, 3.525, 7.086], ["Al", 2.115, 2.113, 7.577], ["Ru", 4.224, 0.683, 8.102], ["Al", 4.221, 5.629, 8.586], ["Ru", 2.117, 4.217, 9.165], ["Al", 4.284, 2.768, 9.492], ["Ru", 2.106, 1.443, 10.114], ["Al", 4.178, 0.031, 10.585], ["B", 2.694, 3.309, 10.929], ["Ru", 4.155, 4.829, 11.12], ["Al", 1.88, 0.7, 12.37], ["Ru", 3.911, 2.269, 12.367], ["Al", 1.795, 3.6, 13.108], ["Ru", 3.946, 4.952, 13.698], ["Al", 3.944, 0.134, 14.141], ["Ru", 1.823, 1.515, 14.611], ["Al", 3.927, 2.869, 15.109], ["Ru", 1.82, 4.337, 15.583], ["Al", 3.93, 5.76, 16.164], ["Ru", 3.933, 0.825, 16.62], ["Al", 1.824, 2.234, 17.11], ["Ru", 3.933, 3.63, 17.602], ["Al", 1.825, 5.036, 18.092], ["Ru", 1.824, 0.12, 18.621], ["Al", 3.934, 1.526, 19.096], ["Ru", 1.824, 2.931, 19.599], ["Al", 3.934, 4.332, 20.087], ["Ru", 6.043, 5.739, 20.592], ["Al", 1.824, 0.819, 21.096], ["Ru", 3.933, 2.226, 21.587]], "upper_crystal": {"fills_the_heights_above_A": 21.837, "vectors_A": [[-4.2186, 0.0, 0.0], [2.1093, -6.328, 0.0], [0.0, 2.8124, 0.9943]], "atoms_A": [["Ru", 1.823, 0.114, 18.605], ["Al", 1.823, 0.817, 21.091]]}}, "run_times": ["r²SCAN relaxation between two leads, in our DFT code (65 atoms): 10 s on one H200.", "r²SCAN relaxation of a bicrystal and its third vector, in our DFT code, 2 runs (144 to 145 atoms): 50 to 148 s each on 32 vCPUs (AMD EPYC 9755).", "r²SCAN relaxation between two leads, in our DFT code (193 atoms): 23 s on one H100.", "r²SCAN transmission in our DFT code, 2 runs (98 to 289 atoms): 105 to 352 s each on one H100.", "PBEsol transmission in our DFT code, 2 runs (98 to 289 atoms): 88 to 318 s each on one H100.", "LAK transmission in our DFT code, 2 runs (98 to 289 atoms): 87 to 447 s each on one H100.", "r²SCAN transmission in our DFT code (97 atoms): 387 s on 32 vCPUs (Intel Xeon).", "PBEsol transmission in our DFT code (97 atoms): 504 s on 32 vCPUs (AMD EPYC 9755).", "LAK transmission in our DFT code (97 atoms): 640 s on 32 vCPUs (AMD EPYC 9755).", "r²SCAN relaxation of a bicrystal and its third vector, in our DFT code, 2 runs (48 to 49 atoms): 22 to 81 s each on 16 vCPUs (Intel Xeon 6975P-C).", "r²SCAN relaxation between two leads, in our DFT code (66 atoms): 128 s on 32 vCPUs (Intel Xeon)."]}